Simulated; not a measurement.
{"material": "amorphous SiO₂/largely crystalline HfO₂ with an oxide layer of 75% Y and 25% B", "family": "dipole layers between amorphous silica and largely crystalline hafnia", "design": {"dopant": "Y", "codopant": "B", "share": 25}, "added_cations_1e14_per_cm2": {"B": 1.81, "Y": 5.44}, "method": "Learned potentials made this structure. NEP89 quenched the two films, and PET-MAD relaxed them, and then, with every mass set to 25 u, melted the middle of the stack at 5000 K, held it at 3200 K for 4.5 ps, cooled it to 1400 K in 9 ps and then to 100 K, and relaxed it. r²SCAN at 500 eV (PAW, Γ point, dipole correction) then relaxed it for up to 12 steps, towards 0.12 eV/Å. Atoms tagged 0 stayed where the potentials put them, and those tagged 2 moved as one body. The undoped stacks' and crystalline oxides' values were calculated beforehand in the DFT code, with the same PAW files. A threshold shift is the vacuum step of a blank, which is the same stack with a layer of HfO₂, less this stack's.", "check_against_measurements": "This method missed its check: for six elements, differences between mean shifts were 0.32 V off, where 0.25 was allowed and predicting no change gives 0.44. That supports a large change's direction, and not its size. The other quantities are unchecked. No measured shift was compared for B. Measured with Y alone, in other stacks: −0.14 V for 0.1 nm of its oxide, and −0.22 V for 0.7 nm (Zheng et al., IEEE Transactions on Electron Devices, 2022).", "limits": "There is no silicon channel, gate metal or fixed charge, and the layer was put at the interface by hand. The potentials have no explicit long-range electrostatics. PET-MAD's energies favour large dipoles more than r²SCAN's do, so it probably exaggerates differences between layers. The slab's free faces can set its gap. The melt's height is fixed by an assumed volume for each oxide, which the added thickness mostly repeats.", "note": "This is one small glass. Its step scatters from glass to glass by 0.6 to 1.2 V, depending on the layer, so only the mean of many is a prediction. A state's shares are as the DFT code divides it among the atoms, and another division would give other shares.", "zero_of_the_shifts": "The blank only adds HfO₂ to HfO₂, which should shift nothing, yet its vacuum step lies 0.26 ± 0.05 V from that of the stack with no layer, for an unknown cause. So the zero of these shifts is unsure by about that much, and those from the blank were mostly more negative than the measured ones.", "threshold_shift_of_all_cells_V": {"mean": -0.289, "standard_error": 0.069, "cells": 127, "mean_from_the_stack_with_no_layer": -0.021}, "r2SCAN": {"vacuum_step_hafnia_less_silica_eV": -0.881, "slab_gap_eV": 4.279, "highest_filled_state_shares": {"Si": 0.0, "O": 0.95, "Hf": 0.03, "Y": 0.0, "B": 0.0}, "lowest_empty_state_shares": {"Si": 0.0, "O": 0.42, "Hf": 0.53, "Y": 0.04, "B": 0.0}, "threshold_shift_V": -1.211, "largest_force_left_eV_per_angstrom": 0.094, "dopants": {"B": {"effective_coordination_number": 2.98, "oxygen_bond_angstrom": 1.388, "share_of_its_oxygens_on_Si": 0.17, "share_of_its_oxygens_on_Hf": 0.5}, "Y": {"effective_coordination_number": 5.07, "oxygen_bond_angstrom": 2.251, "share_of_its_oxygens_on_Si": 0.52, "share_of_its_oxygens_on_Hf": 0.52}}, "Si_O_Si_bridges": 39, "oxygens_on_one_Si": 17, "O_O_bonds": 0}, "structure_from_the_learned_potentials": {"cell_angstrom": [10.5, 10.5, 29.0], "elements": "Si O Si Si Si O O O O Si O O Si O O O O O Si O O Si O O Si Si O Si O Si O O O O Si O O Si O Si O O O Si Si O Si Si Si O Si O O O Si O O O O O O O O Si O O O O O Si O O O Hf Hf Hf Hf Hf Hf O Hf O Hf O O O O O Hf Hf O O O O Hf O O O Hf O O O O O Hf O O O O Hf Hf Hf Hf O O O O O O O O Hf O Hf O O O Hf O O O O Hf O O O O Hf O Hf O O Hf O Y Y B Y O O O O O Y O O B Y O Y O O O O", "tags": "11110110001110111110001100100110001001000111100100111100011001000011011112122121111121212221122221111212121121221211221111211221112211222222122211111111111111111111", "positions_angstrom": [[9.824, 8.582, 12.023], [3.012, 1.131, 12.68], [6.82, 8.344, 12.165], [2.088, 6.971, 9.401], [8.864, 7.868, 6.347], [1.142, 4.47, 11.903], [0.897, 5.76, 9.387], [5.533, 2.681, 6.684], [7.373, 4.471, 6.044], [2.384, 2.802, 8.9], [3.904, 9.433, 14.332], [9.474, 3.973, 10.155], [5.571, 3.313, 10.96], [10.433, 10.126, 8.575], [4.3, 9.908, 10.296], [8.63, 1.512, 9.632], [9.492, 8.489, 10.374], [3.152, 1.642, 9.68], [8.269, 7.753, 9.56], [9.747, 3.645, 5.396], [7.304, 3.575, 8.489], [9.928, 2.061, 5.776], [8.295, 8.845, 12.624], [10.316, 7.246, 12.806], [4.35, 5.27, 8.804], [6.373, 3.944, 7.195], [2.124, 7.534, 10.902], [0.784, 9.171, 7.563], [3.167, 4.187, 8.685], [10.331, 3.413, 15.884], [0.277, 4.801, 15.148], [6.188, 0.344, 5.666], [8.029, 0.079, 7.511], [1.421, 7.861, 8.249], [0.332, 3.37, 11.11], [2.064, 2.247, 7.437], [4.922, 0.519, 8.018], [7.749, 2.329, 17.074], [10.311, 8.581, 6.426], [8.949, 4.845, 6.177], [3.718, 6.763, 8.884], [3.209, 3.159, 14.487], [0.483, 9.7, 12.288], [9.859, 5.317, 9.19], [4.515, 0.788, 9.557], [1.906, 10.106, 6.88], [2.13, 1.106, 6.303], [8.061, 3.024, 9.823], [5.07, 1.144, 6.518], [5.334, 5.141, 7.536], [5.376, 10.136, 14.127], [5.756, 9.561, 12.592], [5.568, 1.888, 10.152], [8.665, 6.206, 9.769], [7.746, 10.481, 5.905], [3.649, 1.097, 5.72], [9.071, 6.394, 5.672], [5.117, 4.669, 10.146], [7.203, 3.407, 11.131], [9.815, 1.931, 7.405], [0.899, 1.515, 5.305], [7.343, 2.264, 18.74], [9.45, 4.824, 7.734], [9.256, 0.728, 8.344], [8.181, 7.773, 7.832], [7.981, 8.925, 5.466], [4.753, 3.201, 12.338], [6.24, 2.681, 16.581], [8.751, 1.072, 5.188], [4.012, 2.212, 13.433], [6.943, 8.066, 10.508], [1.053, 2.93, 9.741], [0.329, 6.231, 17.93], [7.088, 9.146, 23.383], [1.888, 7.488, 18.423], [8.838, 6.562, 22.284], [5.335, 1.31, 22.281], [3.659, 4.962, 19.557], [5.335, 6.559, 22.285], [5.298, 8.973, 19.929], [7.518, 4.332, 19.789], [8.386, 0.883, 16.671], [7.154, 0.161, 19.644], [6.351, 9.575, 15.242], [1.834, 10.44, 23.752], [7.103, 4.982, 18.093], [0.09, 5.153, 21.805], [8.848, 3.447, 16.567], [0.087, 9.148, 23.384], [1.835, 6.56, 22.288], [0.083, 10.402, 21.799], [1.814, 1.054, 20.177], [5.266, 1.069, 20.137], [3.584, 10.397, 21.797], [0.087, 3.896, 23.386], [7.087, 2.423, 21.993], [1.834, 2.746, 23.809], [5.315, 3.766, 19.716], [2.609, 8.841, 15.787], [3.288, 6.045, 17.824], [6.22, 0.079, 17.898], [8.838, 7.997, 23.811], [9.389, 3.642, 19.504], [5.335, 10.438, 23.754], [7.467, 9.242, 16.832], [0.087, 7.678, 21.993], [1.921, 6.38, 20.146], [6.102, 7.784, 18.06], [8.834, 10.439, 23.758], [3.57, 10.092, 19.617], [8.837, 1.31, 22.283], [3.587, 9.146, 23.382], [10.46, 10.274, 19.684], [1.836, 8.0, 23.812], [7.919, 7.224, 16.292], [1.865, 3.879, 19.738], [7.088, 10.396, 21.798], [3.585, 7.672, 21.996], [1.711, 9.059, 19.735], [8.933, 0.978, 20.269], [4.836, 6.114, 14.793], [5.206, 2.233, 18.286], [0.086, 2.43, 21.991], [1.928, 2.309, 18.52], [8.808, 6.081, 20.206], [7.087, 7.673, 21.994], [8.833, 5.188, 23.755], [10.341, 0.142, 16.274], [3.346, 8.821, 17.681], [9.204, 9.206, 15.663], [5.336, 2.746, 23.808], [3.582, 5.145, 21.802], [0.04, 5.165, 19.688], [3.6, 3.506, 17.815], [7.084, 5.147, 21.8], [3.585, 2.423, 21.994], [5.334, 5.188, 23.758], [3.585, 3.895, 23.385], [8.838, 2.747, 23.811], [1.833, 1.312, 22.28], [8.696, 9.467, 18.759], [5.336, 7.997, 23.808], [7.086, 3.894, 23.383], [1.836, 5.189, 23.764], [1.686, 6.274, 12.837], [0.926, 1.084, 13.269], [4.939, 6.752, 13.577], [2.665, 4.702, 15.984], [1.061, 3.342, 16.988], [3.496, 1.017, 18.182], [10.428, 1.963, 15.114], [1.932, 7.036, 15.177], [10.216, 2.22, 11.97], [6.197, 6.114, 16.636], [0.816, 8.697, 17.036], [0.422, 0.881, 18.069], [5.516, 7.756, 19.294], [10.058, 7.07, 15.922], [6.219, 7.079, 13.022], [3.32, 9.216, 11.969], [3.828, 7.123, 12.844], [5.123, 6.586, 19.971], [5.188, 1.242, 14.074], [1.467, 10.329, 15.116]]}, "structure_after_r2SCAN": {"cell_angstrom": [10.5, 10.5, 29.0], "elements": "Si O Si Si Si O O O O Si O O Si O O O O O Si O O Si O O Si Si O Si O Si O O O O Si O O Si O Si O O O Si Si O Si Si Si O Si O O O Si O O O O O O O O Si O O O O O Si O O O Hf Hf Hf Hf Hf Hf O Hf O Hf O O O O O Hf Hf O O O O Hf O O O Hf O O O O O Hf O O O O Hf Hf Hf Hf O O O O O O O O Hf O Hf O O O Hf O O O O Hf O O O O Hf O Hf O O Hf O Y Y B Y O O O O O Y O O B Y O Y O O O O", "tags": "11110110001110111110001100100110001001000111100100111100011001000011011112122121111121212221122221111212121121221211221111211221112211222222122211111111111111111111", "positions_angstrom": [[9.934, 8.517, 11.965], [3.19, 1.015, 12.5], [6.92, 8.31, 12.054], [2.082, 6.948, 9.375], [8.864, 7.868, 6.347], [1.191, 4.389, 11.799], [0.9, 5.736, 9.347], [5.533, 2.681, 6.684], [7.373, 4.471, 6.044], [2.384, 2.802, 8.9], [4.101, 9.343, 14.145], [9.472, 3.952, 10.138], [5.599, 3.318, 10.923], [10.433, 10.126, 8.575], [4.297, 9.88, 10.216], [8.62, 1.498, 9.63], [9.603, 8.365, 10.319], [3.161, 1.658, 9.688], [8.325, 7.713, 9.521], [9.747, 3.645, 5.396], [7.304, 3.575, 8.489], [9.928, 2.061, 5.776], [8.399, 8.775, 12.52], [10.444, 7.236, 12.85], [4.35, 5.27, 8.804], [6.373, 3.944, 7.195], [2.106, 7.478, 10.88], [0.784, 9.171, 7.563], [3.167, 4.187, 8.685], [10.582, 3.38, 15.601], [0.53, 4.747, 14.824], [6.188, 0.344, 5.666], [8.029, 0.079, 7.511], [1.421, 7.861, 8.249], [0.313, 3.316, 11.049], [2.064, 2.247, 7.437], [4.922, 0.519, 8.018], [7.992, 2.267, 16.716], [10.311, 8.581, 6.426], [8.949, 4.845, 6.177], [3.718, 6.763, 8.884], [3.248, 2.971, 14.359], [0.584, 9.652, 12.132], [9.863, 5.296, 9.184], [4.518, 0.792, 9.549], [1.906, 10.106, 6.88], [2.13, 1.106, 6.303], [8.062, 3.01, 9.812], [5.07, 1.144, 6.518], [5.334, 5.141, 7.536], [5.543, 10.086, 13.926], [5.883, 9.552, 12.386], [5.585, 1.888, 10.124], [8.649, 6.154, 9.759], [7.746, 10.481, 5.905], [3.649, 1.097, 5.72], [9.071, 6.394, 5.672], [5.133, 4.68, 10.134], [7.22, 3.408, 11.122], [9.815, 1.931, 7.405], [0.899, 1.515, 5.305], [7.601, 2.157, 18.377], [9.45, 4.824, 7.734], [9.256, 0.728, 8.344], [8.181, 7.773, 7.832], [7.981, 8.925, 5.466], [4.784, 3.204, 12.291], [6.48, 2.602, 16.229], [8.751, 1.072, 5.188], [4.117, 2.106, 13.313], [7.001, 8.074, 10.408], [1.011, 2.884, 9.67], [0.601, 6.132, 17.586], [7.372, 8.996, 23.015], [2.137, 7.358, 18.124], [9.122, 6.412, 21.916], [5.62, 1.16, 21.914], [3.946, 4.826, 19.227], [5.62, 6.409, 21.918], [5.565, 8.825, 19.569], [7.786, 4.207, 19.431], [8.618, 0.826, 16.305], [7.43, 0.055, 19.284], [6.579, 9.489, 14.948], [2.119, 10.291, 23.385], [7.34, 4.86, 17.748], [0.375, 5.003, 21.437], [9.071, 3.407, 16.218], [0.372, 8.999, 23.016], [2.12, 6.41, 21.921], [0.368, 10.252, 21.432], [2.094, 0.925, 19.81], [5.54, 0.932, 19.767], [3.869, 10.248, 21.43], [0.372, 3.746, 23.018], [7.372, 2.273, 21.626], [2.119, 2.597, 23.442], [5.586, 3.623, 19.382], [2.783, 8.796, 15.57], [3.572, 5.96, 17.526], [6.479, -0.038, 17.55], [9.122, 7.848, 23.443], [9.651, 3.503, 19.128], [5.62, 10.289, 23.387], [7.699, 9.087, 16.513], [0.372, 7.529, 21.626], [2.187, 6.242, 19.803], [6.372, 7.636, 17.696], [9.119, 10.289, 23.391], [3.851, 9.971, 19.255], [9.122, 1.161, 21.916], [3.872, 8.996, 23.014], [10.745, 10.134, 19.32], [2.121, 7.85, 23.445], [8.134, 7.086, 15.889], [2.142, 3.751, 19.414], [7.373, 10.246, 21.43], [3.87, 7.522, 21.629], [1.978, 8.927, 19.428], [9.219, 0.831, 19.898], [4.922, 5.907, 14.543], [5.46, 2.118, 17.928], [0.371, 2.28, 21.623], [2.185, 2.201, 18.183], [9.096, 5.945, 19.832], [7.372, 7.523, 21.627], [9.118, 5.038, 23.388], [10.53, 0.065, 15.99], [3.608, 8.724, 17.407], [9.43, 9.102, 15.354], [5.621, 2.597, 23.44], [3.867, 4.996, 21.434], [0.312, 5.008, 19.322], [3.859, 3.413, 17.49], [7.369, 4.997, 21.432], [3.87, 2.274, 21.627], [5.619, 5.038, 23.39], [3.87, 3.745, 23.018], [9.123, 2.597, 23.444], [2.118, 1.162, 21.912], [8.959, 9.353, 18.355], [5.621, 7.848, 23.441], [7.371, 3.744, 23.016], [2.121, 5.04, 23.397], [1.786, 6.154, 12.765], [1.096, 1.051, 13.048], [5.034, 6.629, 13.376], [2.908, 4.67, 15.753], [1.262, 3.345, 16.749], [3.754, 0.91, 17.816], [10.695, 1.912, 14.885], [2.16, 6.985, 14.972], [10.205, 2.168, 11.908], [6.442, 5.957, 16.266], [1.032, 8.662, 16.796], [0.672, 0.808, 17.742], [5.792, 7.615, 18.936], [10.268, 7.01, 15.565], [6.314, 7.037, 12.891], [3.377, 9.126, 11.877], [3.933, 7.006, 12.646], [5.423, 6.439, 19.616], [5.332, 1.186, 13.933], [1.643, 10.235, 14.803]]}, "run_times": ["melt and quench of 2 cells with the learned potential PET-MAD, 64 runs (164 atoms): 1,966 to 5,581 s each on 4 vCPUs (AMD EPYC, Intel Xeon).", "r²SCAN relaxation, 127 runs (164 atoms): 121 to 955 s each on 16 vCPUs (AMD EPYC, Intel Xeon).", "HSE06 single point, 4 runs (164 atoms): 541 to 671 s each on 16 vCPUs (AMD EPYC)."]}